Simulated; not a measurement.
{"formula": "Cr(SO4)F", "space_group": "P-1", "property": "lattice thermal conductivity", "of": {"temperature_K": 600}, "method": {"name": "the phonons' Boltzmann equation with three-phonon, four-phonon and isotope scattering but none by spins, and wave-like tunnelling between branches, on forces from r²SCAN+U", "program": "The DFT code, phono3py 4.13 and FourPhonon 1.3, with our own scripts for the force constants", "known_error": "In our test of r²SCAN near 300 K on 7 crystals with such strongly damped phonons, it was typically a factor of 1.4 from the measured value, and mostly too low. None of those was a metal or a magnet, or held hydrogen."}, "notes": ["The crystal is taken as perfectly ordered, and any mixing of its elements on one kind of site, as in a solid solution, would usually lower the conductivity, and greatly if their masses differ widely.", "The conductivity is a mean over directions, for the perfect lattice as it is at 0 K, whether or not that survives to this temperature.", "The force constants were fitted to the forces in 70 randomly displaced supercells, with Born charges found by perturbation theory with PBEsol+U, on the crystal as relaxed in that, with a U of 2.8 eV on Cr.", "The forces are those of the antiferromagnetic state that was calculated, at 0 K. Heat that the spins carry is left out, and so is their scattering of phonons. That scattering would lower the lattice's part, above all where the spins are disordered. In our test at 300 K, MnF₂, MnO and MnTe, and NiO and Fe₂O₃ with a U, came out at 0.7 to 1.4 times their measured conductivities, but Cr₂O₃ at 3.4 times.", "The strongest bonds set the cubic forces' share, which says little of a loosely held atom.", "The carriers' medians are weighted by the heat that each mode carries, and that of the free path needn't be the product of the other two. These medians follow whichever modes still carry the heat, so more scattering can raise them.", "Branches are counted from the lowest at each wavevector.", "The phonons' mesh has 567 wavevectors, and a listed mode's share of the heat is that of all its equivalent wavevectors together. The modes nearest Γ also stand for the longer waves that the mesh misses, so their shares, and those of the lowest frequencies, depend on the mesh. The four-phonon rates are sampled at random, so the lifetime and share of a mode that is scattered mostly that way can be far off.", "Tunnelling between branches is in the conductivity, and is left out of the shares of the heat and of the medians.", "An element's sites are numbered in the order in which the structure lists them.", "The heat capacity and the diffusivity too are the vibrations' alone.", "Wavevectors q are in the reciprocal axes of the conventional cell.", "The remaining notes are on the crystal's structure and ground state.", "In our tests on oxides, the gap in r²SCAN with a U missed measured ones by 0.5 eV on average, and was about as often too wide as too narrow.", "r²SCAN+U can choose the wrong magnetic order, or give one to a crystal that really has none."], "caution": "Some of these results are doubtful; see the notes after them.", "structure": {"cell": {"a": 5.146, "b": 5.081, "c": 7.279, "alpha": 67.93, "beta": 68.33, "gamma": 83.43}, "sites": [["Cr", "1a", 0, 0, 0], ["Cr", "1g", 0, 0.5, 0.5], ["S", "2i", 0.3577, 0.0674, 0.2627], ["O", "2i", 0.2383, 0.1972, 0.4252], ["O", "2i", 0.2131, 0.1684, 0.1079], ["O", "2i", 0.3445, 0.8452, 0.8451], ["O", "2i", 0.3344, 0.7544, 0.3667], ["F", "2i", 0.0598, 0.3523, 0.7643]], "relaxed_in": "r²SCAN+U (U = 1 eV on Cr)", "starting_structure": "a calculated one from the Open Quantum Materials Database"}, "values": {"conductivity_W_per_m_K": 2.7, "conductivity_by_axis_W_per_m_K": {"a": 2.8, "b": 2.3, "c": 2.6}, "principal_conductivities_W_per_m_K": [2.1, 2.9, 3.2], "isotopically_pure_conductivity_W_per_m_K": 2.7, "conductivity_in_100_nm_grains_W_per_m_K": 2.4, "conductivity_by_axis_within_one_100_nm_grain_W_per_m_K": {"a": 2.5, "b": 2.0, "c": 2.4}, "frequency_below_which_heat_is_carried_in_100_nm_grains_cm-1": {"50%": 100, "90%": 407}, "percent_of_heat_by_the_lowest_three_branches_in_100_nm_grains": 57, "lattice_thermal_diffusivity_mm2_per_s": 0.9, "isochoric_heat_capacity_MJ_per_m3_K": 3.05, "heat_carriers": {"median_free_path_nm": 5.8, "median_speed_km_per_s": 3.4, "median_lifetime_ps": 1.8, "percent_of_heat_capacity_that_carries_half_the_heat": 1.3}, "frequency_below_which_heat_is_carried_cm-1": {"50%": 87, "90%": 400}, "percent_of_heat_by_frequency_cm-1": {"0 to 100": 57, "100 to 200": 18, "200 to 300": 7, "300 to 400": 9, "400 to 500": 4, "500 to 600": 4, "over 600": 3}, "percent_of_heat_by_branch": {"1": 18, "2": 32, "3": 13, "4": 5, "5": 2, "6": 1, "7 to 42": 29}, "modes_that_carry_the_most_heat": [{"branch": 2, "at": "q = (0, 1/9, 1/9)", "equivalent_wavevectors": 2, "frequency_cm-1": 33, "speed_km_per_s": 4.1, "lifetime_ps": 26, "percent_of_heat": 3.2}, {"branch": 1, "at": "q = (1/9, 0, 0)", "equivalent_wavevectors": 2, "frequency_cm-1": 24, "speed_km_per_s": 3.5, "lifetime_ps": 25, "percent_of_heat": 2.2}, {"branch": 2, "at": "q = (1/9, 0, 1/7)", "equivalent_wavevectors": 2, "frequency_cm-1": 35, "speed_km_per_s": 4.7, "lifetime_ps": 13, "percent_of_heat": 2.0}, {"branch": 2, "at": "q = (1/9, 0, 0)", "equivalent_wavevectors": 2, "frequency_cm-1": 29, "speed_km_per_s": 3.9, "lifetime_ps": 18, "percent_of_heat": 2.0}, {"branch": 2, "at": "q = (0, 0, 1/7)", "equivalent_wavevectors": 2, "frequency_cm-1": 37, "speed_km_per_s": 5.2, "lifetime_ps": 10, "percent_of_heat": 2.0}, {"branch": 3, "at": "q = (0, 0, 1/7)", "equivalent_wavevectors": 2, "frequency_cm-1": 49, "speed_km_per_s": 6.3, "lifetime_ps": 6.4, "percent_of_heat": 1.8}, {"branch": 3, "at": "q = (1/9, 0, 1/7)", "equivalent_wavevectors": 2, "frequency_cm-1": 54, "speed_km_per_s": 6.1, "lifetime_ps": 6.0, "percent_of_heat": 1.6}, {"branch": 2, "at": "q = (1/9, 1/9, 1/9)", "equivalent_wavevectors": 2, "frequency_cm-1": 37, "speed_km_per_s": 3.8, "lifetime_ps": 15, "percent_of_heat": 1.6}], "heat_capacity_weighted_anharmonic_linewidth_percent_of_frequency": 4.3, "that_linewidth_without_four_phonon_scattering_percent": 2.4, "cubic_forces_at_classical_thermal_displacements_percent_of_harmonic": 19, "four_phonon_percent_of_heat_carrying_phonons_scattering": 35, "tunnelling_percent_of_conductivity": 20}, "ground_state": {"method": "r²SCAN+U", "program": "dft", "energy_above_hull_meV_per_atom": 0, "magnetic_order": "antiferromagnetic"}, "notes_on_the_results": {"notes": ["The direction of the lowest principal value lies 28° from b.", "The conductivity would be 69% higher without four-phonon scattering, and 1% lower in the relaxation-time approximation.", "Our own correction for the longest sound waves, which phono3py's mesh samples poorly, gives 10% of the conductivity.", "The grains' walls are taken to scatter every phonon. The conductivity in grains includes 0.56 W/(m K) of tunnelling, which was calculated again with the walls' scattering added to the modes' widths. The values by axis within one grain include tunnelling.", "Tunnelling isn't calculated again for the mean values without four-phonon scattering and with one isotope of each element, but is held at 0.55 W/(m K).", "By the fitted force constants, the lowest optical mode at Γ is 75 cm⁻¹, with 84% of its kinetic energy on O (41% on O2 and 35% on O3); and the lowest mode of the waves that double the cell, at q = (0, 0, 1/2), is 67 cm⁻¹, with 63% of its kinetic energy on O (20% on O3 and 18% on O1), 17% on S and 12% on Cr (12% on Cr2). A mode can be low because its atoms are heavy, so these shares needn't show which atom is held most loosely.", "At 600 K its phonons are strongly damped. Heat then also shifts their frequencies, which is left out, and can change the value by a third or more.", "A separate calculation of its harmonic spectrum, by frozen waves, found no imaginary mode at its own wavevectors."]}, "run_times": {"this_property": ["Drawing of randomly displaced supercells: 3 s on 4 vCPUs (Intel Xeon).", "r²SCAN+U single point, 74 runs (spin-polarised): from 13 s (84 atoms, 4 k-points) to 94 s (140 atoms, 2×2×2 k-mesh) on 16 vCPUs (AMD EPYC), summing to 41 min.", "PBEsol+U single point, 2 runs (28 atoms, spin-polarised): 11 s (40 k-points) and 19 s (140 k-points) on 16 vCPUs (AMD EPYC).", "PBEsol+U relaxation (28 atoms, 40 k-points, spin-polarised, 10 steps): 33 s on 16 vCPUs (AMD EPYC).", "PBEsol+U single point with band energies, 2 runs (28 atoms, 140 k-points, spin-polarised): 31 s (bands at 37 k-points) and 39 s (bands at 116 k-points) on 16 vCPUs (AMD EPYC).", "PBEsol+U DFPT permittivity and Born charges with their ground state (28 atoms, 60 k-points, further k-points of its own for the field's response, spin-polarised): 35 s on 16 vCPUs (AMD EPYC).", "phono3py and FourPhonon, phonon Boltzmann transport with three-phonon scattering and randomly sampled four-phonon processes, after a fit of force constants to given forces (14 atoms, 567 three-phonon q-points): 9.4 min on 16 vCPUs (AMD EPYC).", "Together these used 14 vCPU-hours."]}}